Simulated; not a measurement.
{"formula": "GaV4Te8", "space_group": "F-43m", "property": "relaxed structure and formation energy", "method": {"name": "r²SCAN+rVV10", "program": "dft"}, "notes": ["A learned potential took the relaxation's first steps, and DFT finished it. No distortion of lower symmetry was looked for, except any that an order of spins or orbitals brings, so the crystal may be unstable against one.", "The values with spin–orbit coupling rest on a further run, with no atom moved and the spins started along c. All the others leave it out.", "The hull is built from a list of measured and predicted phases of these elements, in the same method. Most of those were relaxed by a learned potential and then loosely by DFT, which in a few left the potential's cell as it was.", "In our tests the cohesive energies of 22 transition metals missed by 0.4 eV per atom on average, and a compound carries its elements' errors in proportion.", "A label such as Te1 counts that element's sites, in the structure's order.", "The formation energy is relative to α-Ga, bcc V and trigonal Te.", "Our list of phases has no other structure of this formula, so none was compared.", "r²SCAN+rVV10 can give a metal moments that are too large, or that the real one lacks, and can choose the wrong order."], "caution": "Some of these results are doubtful; see the notes after them.", "structure": {"cell": {"a": 11.08}, "sites": [["Ga", "4a", 0, 0, 0], ["V", "16e", 0.3917, 0.3917, 0.3917], ["Te", "16e", 0.1367, 0.1367, 0.1367], ["Te", "16e", 0.6302, 0.6302, 0.6302]], "relaxed_in": "r²SCAN+rVV10", "before_relaxation": {"source": "a calculated one, made by putting other elements into a structure from the Materials Project or the Crystallography Open Database and relaxing it with the learned potential PET-OMat", "space_group": "F-43m", "cell": {"a": 11.079}, "sites": [["Ga", "4a", 0, 0, 0], ["V", "16e", 0.3947, 0.3947, 0.3947], ["Te", "16e", 0.1387, 0.1387, 0.1387], ["Te", "16e", 0.6315, 0.6315, 0.6315]]}}, "values": {"formation_energy_eV_per_atom": -0.525, "energy_above_hull_meV_per_atom": 14, "cohesive_energy_eV_per_atom": 3.82, "band_gap_eV": 0.0, "states_at_fermi_level_per_eV_per_atom": 0.09, "unenhanced_sommerfeld_coefficient_mJ_per_K2_per_mol_of_atoms": 0.21, "density_g_per_cm3": 6.32, "volume_Å3_per_atom": 26.16, "magnetic_order": "ferromagnetic", "kind_of_order_is_decided_in_this_method": true, "net_moment_μB_per_formula_unit": 7.0, "formation_energy_with_spin_orbit_eV_per_atom": -0.52, "band_gap_with_spin_orbit_eV": 0.0, "states_at_fermi_level_with_spin_orbit_per_eV_per_atom": 0.1, "dimensions_of_bonding": 3, "is_polar": false, "nearest_neighbours_Å": {"Ga–Te": 2.62, "V–Te": 2.67}, "neighbours": {"Ga": "4 Te at 2.62 Å [GaTe₄ tetrahedron]", "V": "6 Te (3 at 2.67 and 3 at 2.86 Å) [VTe₆ octahedron, angles 77 to 100°]", "Te1": "1 Ga at 2.62 Å and 3 V at 2.86 Å", "Te2": "3 V at 2.67 Å"}, "shortest_distances_of_other_pairs_Å": {"V–V": 3.4}, "lowest_mixture_of_other_formulas": [{"formula": "VTe2", "space_group": "Pa-3", "share_of_atoms": 0.577, "formation_energy_eV_per_atom": -0.547, "structure_is_by_analogy": true}, {"formula": "V3Te4", "space_group": "C2/m", "share_of_atoms": 0.269, "formation_energy_eV_per_atom": -0.595, "structure_is_from": "the Materials Project"}, {"formula": "GaTe", "space_group": "C2/m", "share_of_atoms": 0.154, "formation_energy_eV_per_atom": -0.416, "structure_is_from": "the Materials Project"}], "energy_above_that_mixture_meV_per_atom": 14}, "notes_on_the_results": {"notes": ["The states at the Fermi level are averaged over about 0.1 eV. Its bands overlap so little that this average may be what gives it most of them, so they and the Sommerfeld coefficient are only rough.", "Through its 4 Te, Ga shares corners with 12 V. Through its 6 Te, V shares edges with 6 V, and corners with 3 Ga.", "The relaxed crystal is itself among the listed phases, one built by analogy with a form of GaV₄Se₈.", "A distortion to a lower symmetry strains the crystal by up to 0.8% and shifts atoms by up to 0.05 Å, which is averaged out in the structure that is given. Before that averaging, 3/4 of V has 6 Te at 2.66 to 2.87 Å and 1/4 has 6 Te (3 at 2.66 and 3 at 2.88 Å).", "Any gap is under 0.05 eV, as the valence and conduction bands touch or nearly do. They are at most 0.02 eV apart.", "With spin–orbit coupling it has no gap, as the valence and conduction bands, of both spins together, touch.", "Its bands, in r²SCAN+rVV10, touch or overlap only slightly, and that functional can close a real gap."], "on_the_method": {"known_error": "On compounds with a large volume per atom in our tests, it missed measured formation enthalpies by 0.06 eV per atom and volumes by 1.7% on average. Its competing phases and elements may have used any of our builds. Put on one zero, their energies agreed within 0.13 meV per atom in nine of ten, but about one magnetic run in fifty ended in another state."}}, "run_times": {"relaxation_and_ground_state": ["r²SCAN+rVV10 single point, 11 runs (13 atoms): from 13 s (3×3×3 k-mesh, spin-polarised) to 26 s (4×4×4 k-mesh, spin-polarised, light settings) on 4 vCPUs (AMD EPYC), summing to 3.5 min.", "r²SCAN+rVV10 single point, 17 runs (spin-polarised): from 10 s (13 atoms, 98 k-points, light settings) to 50 s (26 atoms, 256 k-points) on 16 vCPUs, summing to 5.8 min.", "r²SCAN+rVV10 relaxation, 6 runs (spin-polarised): from 20 s (13 atoms, 5×5×5 k-mesh, 6 steps) to 65 s (26 atoms, 64 k-points, 6 steps) on 16 vCPUs (AMD EPYC), summing to 3.7 min.", "r²SCAN+rVV10 single point, 2 runs (spin-polarised, light settings): 25 s (13 atoms, 98 k-points) and 33 s (26 atoms, 49 k-points) on 16 vCPUs (AMD EPYC).", "r²SCAN+rVV10 single point with band energies, 4 runs (13 atoms, 7×7×7 k-mesh, spin-polarised): from 28 s (bands at 19 k-points) to 57 s (bands at 93 k-points) on 16 vCPUs (AMD EPYC), summing to 2.6 min.", "r²SCAN+rVV10 single point with density of states (13 atoms, 4×4×4 k-mesh, 8×8×8 k-mesh for the density of states, spin-polarised): 60 s on 16 vCPUs (AMD EPYC).", "r²SCAN+rVV10+SOC single point with density of states (13 atoms, 4×4×4 k-mesh, 8×8×8 k-mesh for the density of states): 20 min on 16 vCPUs (AMD EPYC).", "r²SCAN+rVV10+SOC single point with band energies, 2 runs (13 atoms, 4×4×4 k-mesh): 51 s (with a search for the band edges over many further k-points) and 59 s (bands at 17 k-points) on 16 vCPUs (AMD EPYC).", "Together these used 9.7 vCPU-hours."]}}